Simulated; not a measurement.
{"formula": "Ba2Ta6O15(SeO3)2", "space_group": "C2/m", "property": "dielectric response", "method": {"name": "r²SCAN perturbation theory, at 0 K", "program": "dft", "known_error": "In our tests against measurements, in r²SCAN, electronic permittivities under 5, in transition metals' compounds, were typically 10% off (4 crystals), and static ones from 20 to 40 were 16% off (20, mostly measured at room temperature)."}, "notes": ["The indices and the reflectance, at normal incidence, hold well below the gap and above the vibrations, and the polarisability is by Clausius and Mossotti's relation. A single permittivity is a mean over directions, and the single index and the reflectance follow from the mean electronic permittivity. The principal indices are listed lowest first, and the birefringence is their spread.", "Tensors have x along a and y in the plane of a and b, and a Born tensor is that of the atom at its site's listed position, with a row for each direction of the field. An element's sites are numbered in the structure's order.", "The listed frequencies are harmonic, at Γ and transverse, with each degenerate set given once. Stability away from Γ wasn't calculated.", "The values leave out spin–orbit coupling.", "The remaining notes are on the crystal's structure and ground state.", "In a wide-gap oxide of Ti, V, Nb, Ta, Mo or W, the gap in r²SCAN is typically 0 to 15% below the measured edge of absorption, by our tests.", "With spin–orbit coupling a gap in r²SCAN is usually too narrow, so it needn't be nearer the real one than the gap without."], "structure": {"cell": {"a": 16.606, "b": 5.667, "c": 9.633, "beta": 97.18}, "sites": [["Ba", "4i", 0.1355, 0, 0.5338], ["Ta", "4i", 0.0996, 0, 0.9188], ["Ta", "4i", 0.3215, 0, 0.83], ["Ta", "4i", 0.4818, 0, 0.3334], ["Se", "4i", 0.2729, 0, 0.2692], ["O", "2a", 0, 0, 0], ["O", "4h", 0, 0.2799, 0.5], ["O", "4i", 0.2073, 0, 0.842], ["O", "4i", 0.3548, 0, 0.396], ["O", "4i", 0.4136, 0, 0.7164], ["O", "8j", 0.0632, 0.2403, 0.7783], ["O", "8j", 0.1458, 0.2502, 0.0519], ["O", "8j", 0.2201, 0.229, 0.333]], "relaxed_in": "r²SCAN", "starting_structure": "a guess, made by putting other elements into another crystal's structure, and relaxing or resizing it with learned potentials"}, "values": {"static_permittivity": 26.8, "electronic_permittivity": 4.23, "ionic_permittivity": 22.5, "refractive_index": 2.06, "principal_refractive_indices": [1.98, 2.089, 2.099], "birefringence": 0.119, "reflectance_below_the_gap": 0.12, "electronic_polarisability_Å3_per_formula_unit": 55.7, "static_permittivity_tensor": [[30.7, 0, 1.3], [0, 29.9, 0], [1.3, 0, 19.8]], "electronic_permittivity_tensor": [[4.36, 0, 0.06], [0, 4.41, 0], [0.06, 0, 3.93]], "born_charges_e": [{"site": "Ba", "mean": 2.81, "tensor": [[2.73, 0, -0.19], [0, 2.98, 0], [-0.09, 0, 2.71]]}, {"site": "Ta1", "mean": 8.53, "tensor": [[8.79, 0, -0.29], [0, 8.88, 0], [0.02, 0, 7.92]]}, {"site": "Ta2", "mean": 6.84, "tensor": [[7.58, 0, 0.2], [0, 7.57, 0], [-0.24, 0, 5.38]]}, {"site": "Ta3", "mean": 6.77, "tensor": [[6.8, 0, 0.37], [0, 6.38, 0], [0.62, 0, 7.14]]}, {"site": "Se", "mean": 2.75, "tensor": [[3.05, 0, 0.52], [0, 3.54, 0], [0.49, 0, 1.65]]}, {"site": "O1", "mean": -3.26, "tensor": [[-6.34, 0, 2.33], [0, -1.3, 0], [2.09, 0, -2.13]]}, {"site": "O2", "mean": -2.7, "tensor": [[-1.67, 0, -0.42], [0, -2.47, 0], [-0.47, 0, -3.96]]}, {"site": "O3", "mean": -2.99, "tensor": [[-5.8, 0, 0.69], [0, -1.61, 0], [0.45, 0, -1.56]]}, {"site": "O4", "mean": -1.89, "tensor": [[-2.84, 0, -0.84], [0, -1.42, 0], [-0.29, 0, -1.42]]}, {"site": "O5", "mean": -2.8, "tensor": [[-5.45, 0, 1.88], [0, -1.04, 0], [1.83, 0, -1.91]]}, {"site": "O6", "mean": -3.02, "tensor": [[-1.79, 1.05, -0.78], [1.08, -4.15, 2.34], [-0.86, 2.18, -3.12]]}, {"site": "O7", "mean": -2.89, "tensor": [[-1.58, -1.03, -0.93], [-1.04, -4.3, -2.42], [-0.77, -1.93, -2.78]]}, {"site": "O8", "mean": -1.94, "tensor": [[-1.64, 0.63, 0.17], [0.74, -2.63, 0.04], [-0.04, 0.51, -1.54]]}], "infrared_active_frequencies_cm-1": [79, 86, 88, 92, 116, 119, 124, 129, 133, 149, 150, 172, 185, 192, 209, 228, 234, 238, 248, 265, 270, 285, 292, 301, 312, 345, 375, 380, 388, 392, 416, 426, 440, 521, 534, 590, 621, 653, 666, 692, 707, 786, 864, 929, 1009], "permittivity_that_each_adds": [0.65, 0.26, 0.32, 0.15, 2.59, 0.0, 0.33, 0.46, 1.71, 1.26, 0.72, 0.33, 3.43, 1.06, 3.04, 0.14, 0.54, 0.01, 0.42, 0.04, 0.21, 0.46, 0.01, 0.98, 0.04, 0.0, 0.03, 0.01, 0.0, 0.2, 0.03, 0.27, 0.03, 0.52, 0.13, 0.84, 0.8, 0.13, 0.17, 0.03, 0.03, 0.0, 0.14, 0.02, 0.0], "other_optical_frequencies_cm-1": [51, 67, 69, 82, 87, 99, 117, 119, 134, 137, 140, 145, 162, 164, 188, 205, 206, 225, 230, 251, 255, 262, 265, 296, 316, 332, 349, 371, 382, 389, 393, 425, 431, 520, 555, 620, 622, 631, 658, 678, 694, 694, 788, 944, 995], "highest_polar_longitudinal_frequency_cm-1": 1013}, "ground_state": {"method": "r²SCAN", "program": "dft", "energy_above_hull_meV_per_atom": 0, "magnetic_order": "none"}, "notes_on_the_results": {"notes": ["Of the 22.5 that the ions add to the mean permittivity, 3.43 comes from the vibration at 185 cm⁻¹ (kinetic energy 84% O and 14% Ta), 3.04 from that at 209 cm⁻¹ (64% O and 35% Ta) and 2.59 from that at 116 cm⁻¹ (40% Ta, 40% O and 12% Ba). The lowest vibration that adds 0.1 or more is at 79 cm⁻¹ (68% Ba and 27% Ta), and adds 0.65. The polar vibrations' mean frequency, weighted by what each adds and taken over inverse squares, is 160 cm⁻¹.", "The lowest optical vibration's kinetic energy is 69% O and 24% Ta, and the highest one's 98% O.", "The structure's symmetry forbids piezoelectricity."]}, "run_times": {"this_property": ["r²SCAN DFPT Γ-point phonons, permittivity and Born charges with their ground state (31 atoms, 24 k-points, further k-points of its own for the field's response): 2.0 min on 16 vCPUs (Intel Xeon)."]}}